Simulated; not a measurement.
{"material": "amorphous SiO₂/largely crystalline HfO₂ with an oxide layer of 50% Ra and 50% Zr", "family": "dipole layers between amorphous silica and largely crystalline hafnia", "design": {"dopant": "Zr", "codopant": "Ra", "share": 50}, "added_cations_1e14_per_cm2": {"Ra": 3.63, "Zr": 3.63}, "method": "Learned potentials made this structure. NEP89 quenched the two films, and PET-MAD relaxed them, and then, with every mass set to 25 u, melted the middle of the stack at 5000 K, held it at 3200 K for 4.5 ps, cooled it to 1400 K in 9 ps and then to 100 K, and relaxed it. r²SCAN at 500 eV (PAW, Γ point, dipole correction) then relaxed it for up to 12 steps, towards 0.12 eV/Å. Atoms tagged 0 stayed where the potentials put them, and those tagged 2 moved as one body. The undoped stacks' and crystalline oxides' values were calculated beforehand in the DFT code, with the same PAW files. A threshold shift is the vacuum step of a blank, which is the same stack with a layer of HfO₂, less this stack's.", "check_against_measurements": "This method missed its check: for six elements, differences between mean shifts were 0.32 V off, where 0.25 was allowed and predicting no change gives 0.44. That supports a large change's direction, and not its size. The other quantities are unchecked. No measured shift was compared for Ra. No measured shift was compared for Zr.", "limits": "There is no silicon channel, gate metal or fixed charge, and the layer was put at the interface by hand. The potentials have no explicit long-range electrostatics. PET-MAD's energies favour large dipoles more than r²SCAN's do, so it probably exaggerates differences between layers. The slab's free faces can set its gap. The melt's height is fixed by an assumed volume for each oxide, which the added thickness mostly repeats.", "note": "This is one small glass. Its step scatters from glass to glass by 0.6 to 1.2 V, depending on the layer, so only the mean of many is a prediction. A state's shares are as the DFT code divides it among the atoms, and another division would give other shares.", "zero_of_the_shifts": "The blank only adds HfO₂ to HfO₂, which should shift nothing, yet its vacuum step lies 0.26 ± 0.05 V from that of the stack with no layer, for an unknown cause. So the zero of these shifts is unsure by about that much, and those from the blank were mostly more negative than the measured ones.", "threshold_shift_of_all_cells_V": {"mean": -0.737, "standard_error": 0.071, "cells": 128, "mean_from_the_stack_with_no_layer": -0.472}, "r2SCAN": {"vacuum_step_hafnia_less_silica_eV": -1.011, "slab_gap_eV": 3.947, "highest_filled_state_shares": {"O": 0.95, "Si": 0.0, "Hf": 0.05, "Zr": 0.0, "Ra": 0.01}, "lowest_empty_state_shares": {"O": 0.44, "Si": 0.0, "Hf": 0.55, "Zr": 0.01, "Ra": 0.0}, "threshold_shift_V": -0.811, "largest_force_left_eV_per_angstrom": 0.077, "dopants": {"Ra": {"effective_coordination_number": 6.34, "oxygen_bond_angstrom": 2.875, "share_of_its_oxygens_on_Si": 0.33, "share_of_its_oxygens_on_Hf": 0.67}, "Zr": {"effective_coordination_number": 5.42, "oxygen_bond_angstrom": 2.09, "share_of_its_oxygens_on_Si": 0.3, "share_of_its_oxygens_on_Hf": 0.78}}, "Si_O_Si_bridges": 43, "oxygens_on_one_Si": 10, "O_O_bonds": 0}, "structure_from_the_learned_potentials": {"cell_angstrom": [10.5, 10.5, 29.0], "elements": "O O Si O O O O O O Si Si Si Si O O Si O Si O O O Si Si O O Si O O Si O O O O Si O Si Si O O Si O O O O O O O O Si O O O Si O O O O Si Si Si Si O Si Si O O O O O Si O O Hf O O Hf O Hf Hf O O O Hf Hf O O Hf O Hf O Hf O O O Hf O Hf O O O O O Hf O O O O O O O O O O O O O O O O Hf O O Hf Hf O O O Hf O O Hf Hf O O O Hf O O Hf Hf O Hf Hf Hf Zr O O O O Zr Ra O Ra Zr O Ra Zr O O O O O Ra O", "tags": "11001001010010001110111011101010100111100110100101100101011000010011101021212121212121112222221211111221222211121111211111121122221122221221212211111111111111111111", "positions_angstrom": [[6.938, 7.19, 13.957], [4.25, 8.472, 9.647], [0.344, 5.976, 5.956], [9.718, 9.804, 5.144], [4.523, 1.995, 9.791], [4.152, 6.838, 7.643], [7.251, 0.693, 5.029], [9.371, 4.311, 10.35], [0.529, 8.757, 7.263], [7.111, 9.83, 11.102], [0.458, 9.596, 8.635], [3.5, 6.407, 6.216], [4.315, 5.109, 11.739], [6.832, 5.11, 6.506], [0.654, 3.058, 7.687], [5.507, 4.121, 6.374], [6.74, 10.309, 9.561], [9.44, 8.414, 10.76], [7.842, 5.725, 8.885], [6.113, 8.684, 7.648], [1.768, 2.439, 9.988], [5.451, 3.26, 9.432], [8.652, 5.765, 10.303], [4.323, 5.068, 5.759], [10.297, 8.936, 12.001], [2.901, 9.075, 10.315], [0.159, 1.73, 13.56], [5.189, 3.599, 7.882], [0.509, 2.085, 8.989], [5.562, 2.706, 5.502], [7.956, 5.785, 11.783], [8.28, 10.356, 7.232], [8.278, 2.894, 12.175], [6.818, 10.139, 7.915], [4.544, 0.043, 5.112], [3.127, 1.677, 10.512], [3.92, 2.504, 13.417], [6.587, 4.634, 13.794], [9.599, 9.34, 9.444], [5.759, 1.071, 5.666], [3.595, 9.379, 7.263], [2.997, 6.038, 11.645], [7.022, 3.002, 9.825], [9.48, 6.137, 6.885], [3.233, 1.879, 12.111], [8.721, 3.647, 7.236], [3.735, 7.748, 5.254], [1.564, 8.753, 9.499], [0.486, 8.895, 5.629], [9.613, 1.981, 9.841], [9.826, 6.865, 10.376], [1.92, 6.02, 6.434], [4.563, 8.34, 8.067], [5.47, 6.174, 12.035], [1.916, 9.595, 5.184], [4.753, 4.388, 10.384], [0.292, 7.362, 5.059], [2.892, 7.296, 12.715], [6.795, 5.94, 12.909], [8.717, 0.44, 5.76], [3.476, 9.358, 5.634], [0.119, 4.393, 5.477], [10.071, 3.192, 6.471], [8.487, 2.916, 10.569], [9.642, 1.796, 5.759], [0.574, 0.648, 8.259], [2.833, 8.646, 11.859], [2.918, 0.151, 10.245], [4.642, 0.191, 17.839], [8.234, 5.179, 7.373], [7.812, 8.342, 10.981], [5.866, 0.78, 7.262], [6.676, 6.008, 22.445], [9.857, 8.407, 16.741], [4.928, 7.122, 22.154], [10.137, 6.95, 18.248], [6.675, 4.635, 23.917], [8.315, 7.4, 15.558], [1.429, 3.345, 23.545], [0.97, 3.327, 15.814], [3.178, 4.636, 23.916], [6.84, 8.976, 15.772], [8.428, 8.595, 23.541], [4.678, 1.495, 16.223], [1.43, 9.85, 21.958], [8.308, 0.27, 11.626], [1.126, 1.34, 15.31], [9.744, 3.569, 18.296], [3.176, 6.008, 22.442], [3.177, 9.885, 23.917], [10.177, 0.762, 22.441], [10.177, 4.638, 23.917], [3.178, 2.195, 23.971], [6.678, 7.445, 23.97], [1.797, 7.962, 20.271], [1.429, 4.599, 21.961], [9.651, 0.012, 13.14], [0.291, 6.48, 20.116], [9.801, 6.344, 14.806], [6.426, 5.965, 20.205], [4.456, 7.34, 17.683], [8.426, 4.6, 21.962], [8.428, 3.344, 23.544], [10.142, 0.548, 19.944], [10.178, 2.197, 23.969], [3.176, 7.444, 23.967], [4.928, 1.873, 22.154], [10.178, 7.448, 23.969], [2.246, 7.968, 16.002], [3.935, 4.113, 13.016], [3.147, 6.456, 20.308], [8.426, 9.849, 21.957], [6.651, 0.857, 20.315], [4.277, 9.92, 15.43], [1.037, 10.001, 14.301], [3.228, 1.03, 20.358], [8.427, 7.124, 22.153], [3.558, 8.895, 19.594], [0.885, 5.715, 17.295], [4.803, 0.036, 19.812], [6.675, 1.664, 16.226], [6.244, 8.813, 19.714], [7.987, 0.144, 16.062], [6.677, 0.759, 22.444], [9.94, 0.771, 16.364], [1.854, 0.252, 17.129], [10.177, 9.888, 23.91], [1.428, 8.595, 23.541], [4.927, 9.846, 21.96], [1.429, 1.876, 22.154], [9.95, 4.383, 16.555], [5.022, 7.192, 19.603], [4.928, 4.597, 21.959], [6.678, 2.195, 23.97], [6.678, 9.886, 23.916], [4.928, 8.592, 23.543], [1.315, 8.502, 18.43], [8.427, 1.876, 22.153], [3.177, 0.759, 22.445], [3.249, 9.106, 17.248], [1.427, 7.125, 22.152], [8.01, 9.758, 19.883], [10.176, 6.01, 22.445], [4.928, 3.344, 23.543], [0.643, 8.141, 14.85], [8.713, 3.607, 15.188], [9.127, 9.023, 14.501], [8.05, 0.832, 14.17], [8.241, 0.028, 18.076], [10.458, 10.198, 18.121], [3.388, 5.393, 16.05], [8.559, 6.116, 17.223], [7.477, 3.511, 19.461], [7.39, 2.769, 14.038], [3.057, 2.068, 14.731], [0.298, 4.344, 12.921], [5.486, 8.912, 14.119], [4.087, 7.5, 13.813], [1.568, 6.885, 13.523], [9.425, 8.554, 19.331], [4.135, 3.036, 17.231], [5.363, 2.058, 13.978], [1.738, 3.208, 19.47], [5.962, 9.682, 12.295]]}, "structure_after_r2SCAN": {"cell_angstrom": [10.5, 10.5, 29.0], "elements": "O O Si O O O O O O Si Si Si Si O O Si O Si O O O Si Si O O Si O O Si O O O O Si O Si Si O O Si O O O O O O O O Si O O O Si O O O O Si Si Si Si O Si Si O O O O O Si O O Hf O O Hf O Hf Hf O O O Hf Hf O O Hf O Hf O Hf O O O Hf O Hf O O O O O Hf O O O O O O O O O O O O O O O O Hf O O Hf Hf O O O Hf O O Hf Hf O O O Hf O O Hf Hf O Hf Hf Hf Zr O O O O Zr Ra O Ra Zr O Ra Zr O O O O O Ra O", "tags": "11001001010010001110111011101010100111100110100101100101011000010011101021212121212121112222221211111221222211121111211111121122221122221221212211111111111111111111", "positions_angstrom": [[6.986, 7.417, 13.798], [4.255, 8.503, 9.64], [0.344, 5.976, 5.956], [9.718, 9.804, 5.144], [4.62, 2.024, 9.812], [4.152, 6.838, 7.643], [7.251, 0.693, 5.029], [9.403, 4.409, 10.217], [0.529, 8.757, 7.263], [7.151, 9.951, 11.061], [0.458, 9.596, 8.635], [3.5, 6.407, 6.216], [4.368, 5.306, 11.585], [6.832, 5.11, 6.506], [0.654, 3.058, 7.687], [5.507, 4.121, 6.374], [6.74, 10.342, 9.526], [9.467, 8.488, 10.8], [7.824, 5.812, 8.845], [6.113, 8.684, 7.648], [1.849, 2.495, 9.9], [5.51, 3.297, 9.417], [8.673, 5.851, 10.237], [4.323, 5.068, 5.759], [10.349, 9.041, 12.019], [2.922, 9.155, 10.29], [0.295, 2.093, 13.298], [5.189, 3.599, 7.882], [0.558, 2.094, 8.981], [5.562, 2.706, 5.502], [7.997, 5.877, 11.719], [8.28, 10.356, 7.232], [8.288, 3.083, 12.086], [6.818, 10.139, 7.915], [4.544, 0.043, 5.112], [3.184, 1.737, 10.462], [3.973, 2.739, 13.265], [6.504, 4.863, 13.669], [9.606, 9.376, 9.453], [5.759, 1.071, 5.666], [3.595, 9.379, 7.263], [3.057, 6.249, 11.484], [7.09, 3.054, 9.728], [9.48, 6.137, 6.885], [3.272, 1.968, 12.05], [8.721, 3.647, 7.236], [3.735, 7.748, 5.254], [1.576, 8.781, 9.507], [0.486, 8.895, 5.629], [9.688, 2.048, 9.859], [9.85, 6.948, 10.374], [1.92, 6.02, 6.434], [4.563, 8.34, 8.067], [5.53, 6.388, 11.82], [1.916, 9.595, 5.184], [4.818, 4.474, 10.303], [0.292, 7.362, 5.059], [2.972, 7.429, 12.643], [6.797, 6.148, 12.785], [8.717, 0.44, 5.76], [3.476, 9.358, 5.634], [0.119, 4.393, 5.477], [10.071, 3.192, 6.471], [8.538, 3.015, 10.509], [9.642, 1.796, 5.759], [0.574, 0.648, 8.259], [2.884, 8.829, 11.861], [2.935, 0.224, 10.141], [4.724, 0.603, 17.551], [8.234, 5.179, 7.373], [7.844, 8.455, 11.038], [5.866, 0.78, 7.262], [6.792, 6.592, 22.159], [9.852, 8.829, 16.528], [5.044, 7.705, 21.868], [10.17, 7.416, 18.054], [6.791, 5.219, 23.631], [8.328, 7.747, 15.391], [1.545, 3.928, 23.259], [1.031, 3.755, 15.597], [3.294, 5.219, 23.63], [6.857, 9.292, 15.584], [8.544, 9.178, 23.255], [4.826, 1.904, 15.992], [1.546, 10.434, 21.672], [8.35, 0.428, 11.486], [1.18, 1.758, 15.083], [9.69, 3.953, 18.05], [3.292, 6.592, 22.156], [3.293, 10.469, 23.631], [10.294, 1.345, 22.155], [10.293, 5.222, 23.632], [3.294, 2.778, 23.686], [6.794, 8.028, 23.684], [1.879, 8.498, 19.996], [1.545, 5.183, 21.675], [9.76, 0.359, 12.943], [0.318, 6.991, 19.929], [9.823, 6.737, 14.624], [6.515, 6.548, 19.937], [4.497, 7.826, 17.438], [8.542, 5.183, 21.676], [8.544, 3.928, 23.258], [10.345, 1.108, 19.673], [10.294, 2.78, 23.683], [3.293, 8.028, 23.681], [5.044, 2.457, 21.868], [10.294, 8.031, 23.683], [2.236, 8.375, 15.746], [3.93, 4.326, 12.845], [3.228, 6.996, 20.042], [8.542, 10.433, 21.671], [6.745, 1.39, 20.029], [4.291, 10.214, 15.181], [1.049, 10.366, 14.124], [3.374, 1.611, 20.084], [8.543, 7.708, 21.867], [3.625, 9.432, 19.384], [0.882, 6.132, 17.145], [4.892, 0.556, 19.524], [6.836, 1.989, 15.906], [6.331, 9.34, 19.426], [8.13, 0.412, 15.809], [6.793, 1.342, 22.158], [10.021, 1.201, 16.125], [1.933, 0.7, 16.901], [10.293, 10.471, 23.624], [1.545, 9.178, 23.255], [5.043, 10.43, 21.674], [1.545, 2.46, 21.868], [9.992, 4.795, 16.368], [5.086, 7.732, 19.338], [5.044, 5.181, 21.673], [6.794, 2.778, 23.684], [6.794, 10.469, 23.63], [5.044, 9.176, 23.257], [1.39, 8.923, 18.148], [8.543, 2.459, 21.867], [3.293, 1.342, 22.159], [3.29, 9.512, 16.951], [1.543, 7.708, 21.866], [8.075, 10.264, 19.618], [10.292, 6.594, 22.159], [5.044, 3.927, 23.257], [0.656, 8.472, 14.578], [8.792, 4.066, 14.936], [9.119, 9.404, 14.327], [8.242, 1.194, 13.973], [8.356, 0.48, 17.823], [10.563, 10.681, 17.894], [3.295, 5.728, 15.847], [8.588, 6.527, 17.063], [7.353, 4.076, 19.173], [7.433, 3.063, 13.969], [3.153, 2.414, 14.632], [0.209, 4.739, 12.783], [5.486, 9.126, 13.995], [4.184, 7.585, 13.723], [1.655, 7.033, 13.455], [9.57, 9.1, 19.15], [4.502, 3.502, 16.951], [5.428, 2.283, 13.76], [1.618, 3.614, 19.257], [5.97, 9.891, 12.201]]}, "run_times": ["melt and quench of 2 cells with the learned potential PET-MAD, 64 runs (164 atoms): 1,951 to 5,797 s each on 4 vCPUs (AMD EPYC, Intel Xeon).", "r²SCAN relaxation, 128 runs (164 atoms): 260 to 1,866 s each on 16 vCPUs (AMD EPYC, Intel Xeon).", "HSE06 single point, 4 runs (164 atoms): 632 to 1,075 s each on 16 vCPUs (AMD EPYC, Intel Xeon)."]}